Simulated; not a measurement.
{"formula": "Sc3HfGa4", "space_group": "Pmma", "property": "relaxed structure and formation energy", "method": {"name": "r²SCAN", "program": "dft", "known_error": "On alloys and other crystals with few anions or none in our tests, it missed measured formation enthalpies by 0.05 eV per atom and volumes by 1.5% on average. Its competing phases and elements may have used any of our builds. Put on one zero, their energies agreed within 0.13 meV per atom in nine of ten, but about one magnetic run in fifty ended in another state."}, "notes": ["The values with spin–orbit coupling rest on a further run, with no atom moved and the spins started along c. All the others leave it out.", "The hull is built from a list of measured and predicted phases of these elements, in the same method. Most of those were relaxed by a learned potential and then loosely by DFT, which in a few left the potential's cell as it was.", "In our tests the cohesive energies of 22 transition metals missed by 0.4 eV per atom on average, and a compound carries its elements' errors in proportion.", "The states at the Fermi level are averaged over about 0.1 eV.", "A label such as Sc1 counts that element's sites, in the structure's order.", "The formation energy is relative to hcp Sc (ferromagnetic in r²SCAN, unlike the real metal; the moments lower that metal by about 40 meV per Sc atom), hcp Hf and α-Ga.", "Our list of phases has no other structure of this formula, so none was compared."], "caution": "Some of these results are doubtful; see the notes after them.", "values": {"formation_energy_eV_per_atom": -0.551, "energy_above_hull_meV_per_atom": 113, "cohesive_energy_eV_per_atom": 4.28, "band_gap_eV": 0.0, "states_at_fermi_level_per_eV_per_atom": 0.5, "unenhanced_sommerfeld_coefficient_mJ_per_K2_per_mol_of_atoms": 1.17, "density_g_per_cm3": 6.67, "volume_Å3_per_atom": 18.43, "magnetic_order": "antiferromagnetic", "kind_of_order_is_decided_in_this_method": true, "net_moment_μB_per_formula_unit": 0.0, "formation_energy_with_spin_orbit_eV_per_atom": -0.551, "band_gap_with_spin_orbit_eV": 0.0, "states_at_fermi_level_with_spin_orbit_per_eV_per_atom": 0.5, "dimensions_of_bonding": 3, "is_polar": false, "nearest_neighbours_Å": {"Sc–Ga": 2.87, "Hf–Ga": 2.9}, "neighbours": {"Sc1": "8 Ga at 2.92 Å, 2 Hf at 3.09 Å and 2 Sc at 3.13 Å [cuboctahedron]", "Sc2": "8 Ga (2 at 2.87, 4 at 2.91 and 2 at 2.98 Å) and 4 Sc (2 at 3.09 and 2 at 3.13 Å) [anticuboctahedron]", "Sc3": "8 Ga (2 at 2.87, 4 at 2.90 and 2 at 2.94 Å), 2 Sc at 3.09 Å and 2 Hf at 3.11 Å [anticuboctahedron]", "Hf": "8 Ga (4 at 2.90 and 4 at 2.91 Å) and 4 Sc (2 at 3.09 and 2 at 3.11 Å) [cuboctahedron]", "Ga1": "6 Sc (2 at 2.90, 2 at 2.91 and 2 at 2.92 Å), 2 Hf at 2.91 Å and 4 Ga (1 at 3.07, 2 at 3.09 and 1 at 3.11 Å) [cuboctahedron]", "Ga2": "6 Sc at 2.87 to 2.98 Å, 2 Hf at 2.90 Å and 4 Ga (1 at 3.05, 2 at 3.09 and 1 at 3.13 Å) [anticuboctahedron]"}, "lowest_mixture_of_other_formulas": [{"formula": "ScGa", "space_group": "Cmcm", "share_of_atoms": 0.75, "formation_energy_eV_per_atom": -0.683, "structure_is_from": "the Materials Project"}, {"formula": "HfGa", "space_group": "I4_1/amd", "share_of_atoms": 0.25, "formation_energy_eV_per_atom": -0.604, "structure_is_by_analogy": true}], "energy_above_that_mixture_meV_per_atom": 113}, "structure": {"cell": {"a": 9.642, "b": 6.176, "c": 4.953}, "sites": [["Sc", "2a", 0, 0, 0], ["Sc", "2e", 0.25, 0, 0.4028], ["Sc", "2f", 0.25, 0.5, 0.3982], ["Hf", "2b", 0, 0.5, 0], ["Ga", "4h", 0, 0.2517, 0.5], ["Ga", "4k", 0.25, 0.2531, 0.8897]], "relaxed_in": "r²SCAN", "before_relaxation": {"source": "a calculated one from the Alexandria database", "space_group": "Pmma", "cell": {"a": 9.652, "b": 6.283, "c": 4.942}, "sites": [["Sc", "2a", 0, 0, 0], ["Sc", "2e", 0.25, 0, 0.4135], ["Sc", "2f", 0.25, 0.5, 0.4079], ["Hf", "2b", 0, 0.5, 0], ["Ga", "4h", 0, 0.2511, 0.5], ["Ga", "4k", 0.25, 0.2519, 0.9014]]}}, "notes_on_the_results": {"notes": ["DFT reaches this structure both by itself and after a learned potential has taken the relaxation's first steps. No distortion of lower symmetry was looked for, except any that an order of spins or orbitals brings, so the crystal may be unstable against one.", "The HfGa in the mixture lies 29 meV per atom below a measured form, which is in space group Pbcm (COD 1522450).", "DFT often gives a metal weak moments that the real one lacks, so this one's may not be real."]}, "run_times": {"relaxation_and_ground_state": ["The learned potential PET-MAD, first guess at the structure, which DFT may not use (16 atoms): 11 s on 4 vCPUs (Intel Xeon).", "r²SCAN single point, 3 runs (16 atoms): from 23 s (108 k-points, light settings) to 50 s (36 k-points, spin-polarised) on 4 vCPUs (Intel Xeon), summing to 1.9 min.", "r²SCAN single point, 18 runs (spin-polarised): from 12 s (16 atoms, 108 k-points, light settings) to 2.4 min (32 atoms, 60 k-points, light settings) on 16 vCPUs, summing to 15 min.", "r²SCAN relaxation, 3 runs (spin-polarised): from 24 s (16 atoms, 48 k-points, 4 steps) to 78 s (16 atoms, 120 k-points, 5 steps) on 16 vCPUs, summing to 2.5 min.", "r²SCAN single point with band energies (32 atoms, 160 k-points, bands at 102 k-points, spin-polarised): 4.2 min on 16 vCPUs (Intel Xeon).", "r²SCAN single point with density of states (32 atoms, 45 k-points, 360-point k-mesh for the density of states, spin-polarised): 61 s on 16 vCPUs (Intel Xeon).", "r²SCAN+SOC single point with density of states (32 atoms, 45 k-points, 360-point k-mesh for the density of states): 4.5 min on 16 vCPUs (Intel Xeon).", "Together these used 7.5 vCPU-hours."]}}